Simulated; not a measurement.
{"formula": "CuAlGeS4", "space_group": "I-4", "property": "second-order optical susceptibility", "method": {"name": "r²SCAN perturbation theory to third order, for the electrons at low frequency with the ions held", "program": "The DFT code, with our own scripts for the figures over directions", "known_error": "In our tests on 17 crystals with gaps over 1.5 eV in r²SCAN, a main entry was typically 15% from the one measured with infrared light and at worst 3 times it, in NaNO₂, and small entries were far rougher."}, "notes": ["The response has local fields but no excitons, and keeps r²SCAN's own gap, which is about 2.1 eV on its k-mesh, though a mesh can miss the band edges.", "d is half of χ⁽²⁾, in Voigt's notation with x, y and z along a, b and c. Symmetry, and Kleinman's at low frequency, gives the entries that aren't listed, and all change sign in the inverted crystal.", "A powder's d is Kurtz and Perry's root mean square over orientations, which ignores phase matching. The largest d is a size, without its sign.", "Copper's filled 3d levels lie too high in r²SCAN, which often makes the gap far too narrow, so the electrons' response may be several times too large.", "The remaining notes are on the crystal's structure and ground state.", "r²SCAN puts Cu's and Ag's filled d levels too high, so such a compound's gap is typically 0.6 to 1.1 eV too narrow, and can close."], "values": {"powder_d_pm_per_V": 14.0, "largest_d_with_pump_and_harmonic_polarised_alike_pm_per_V": 19.1, "light_polarised_for_that_d": "at θ = 55° from z and φ = 22° from x", "d_pm_per_V": {"d31": 12.0, "d14": 11.4}, "refractive_indices_for_light_polarised": {"across c": 2.587, "along c": 2.491}, "miller_ratio_pm_per_V": 0.083}, "structure": {"cell": {"a": 5.255, "c": 10.185}, "sites": [["Cu", "2a", 0, 0, 0], ["Al", "2c", 0, 0.5, 0.25], ["Ge", "2b", 0, 0, 0.5], ["S", "8g", 0.2391, 0.2496, 0.6287]], "relaxed_in": "r²SCAN", "starting_structure": "a guess, made by putting other elements into another crystal's structure, and relaxing or resizing it with learned potentials"}, "ground_state": {"method": "r²SCAN", "program": "dft", "energy_above_hull_meV_per_atom": 3, "magnetic_order": "none"}, "notes_on_the_results": {"notes": ["Miller's ratio is the powder's d over the cube of the mean linear susceptibility. The run bounds its own numerical error at 0.03 pm/V in an entry of d."]}, "run_times": {"this_property": ["r²SCAN DFPT Raman tensors and χ⁽²⁾ with their ground state (7 atoms, 5×5×5 k-mesh, 9×9×9 k-mesh for the density and further k-points of its own for the field's response): 84 s on 16 vCPUs (AMD EPYC)."]}}